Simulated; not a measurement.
{"formula": "MoNi4Pt3", "space_group": "Immm", "property": "magnetic ordering temperature, exchange couplings and magnons", "method": {"name": "r²SCAN linear response, with a classical Monte Carlo", "program": "The DFT code and UppASD 6.0.2"}, "notes": ["The spins are turned slightly, with all the electrons free to relax, and the energy is mapped on E = −Σ J e·e over pairs of unit vectors, so a positive J favours parallel spins.", "The model leaves out anisotropy, which can hold a collinear order against a small gain.", "The Curie–Weiss temperature is much rougher than an ordering temperature, and can have the wrong sign where couplings compete.", "A coupling's neighbours are the number of such pairs that an atom of its first site has, on average.", "An element's sites are numbered as they come in the structure.", "The values leave out spin–orbit coupling.", "The remaining notes are on the crystal's structure and ground state.", "r²SCAN can give a metal moments that are too large, or that the real one lacks, and can choose the wrong order."], "caution": "The crystal's structure or ground state is in some doubt; see the notes after the results.", "structure": {"cell": {"a": 3.731, "b": 3.782, "c": 14.81}, "sites": [["Mo", "2a", 0, 0, 0], ["Ni", "4i", 0, 0, 0.2535], ["Ni", "4j", 0.5, 0, 0.3721], ["Pt", "2c", 0.5, 0.5, 0], ["Pt", "4j", 0.5, 0, 0.1324]], "relaxed_in": "r²SCAN", "starting_structure": "a calculated one from the Alexandria database"}, "values": {"curie_temperature_K": null, "mean_field_temperature_K": 347, "curie_weiss_temperature_K": 340, "model_keeps_the_order": false, "magnon_bandwidth_meV": null, "mean_spins_with_what_they_induce_μB": {"Ni1": 1.05, "Ni2": 0.56}, "chief_couplings": [{"pair": "Ni1–Ni2", "distance_Å": 2.56, "neighbours": 2, "J_meV": 9.7}, {"pair": "Ni1–Ni2", "distance_Å": 2.65, "neighbours": 2, "J_meV": 6.5}, {"pair": "Ni1–Ni2", "distance_Å": 4.57, "neighbours": 4, "J_meV": 2.3}, {"pair": "Ni1–Ni2", "distance_Å": 4.57, "neighbours": 4, "J_meV": -0.3}, {"pair": "Ni1–Ni1", "distance_Å": 2.66, "neighbours": 4, "J_meV": 20.3}, {"pair": "Ni1–Ni1", "distance_Å": 3.73, "neighbours": 2, "J_meV": -4.4}, {"pair": "Ni1–Ni1", "distance_Å": 3.78, "neighbours": 2, "J_meV": 1.1}, {"pair": "Ni1–Ni1", "distance_Å": 5.31, "neighbours": 4, "J_meV": -2.3}, {"pair": "Ni1–Ni1", "distance_Å": 10.51, "neighbours": 2, "J_meV": -2.3}, {"pair": "Ni2–Ni2", "distance_Å": 3.73, "neighbours": 2, "J_meV": 0.6}, {"pair": "Ni2–Ni2", "distance_Å": 3.78, "neighbours": 1, "J_meV": -3.6}, {"pair": "Ni2–Ni2", "distance_Å": 3.78, "neighbours": 2, "J_meV": 0.1}]}, "ground_state": {"method": "r²SCAN", "program": "dft", "energy_above_hull_meV_per_atom": 97, "magnetic_order": "ferromagnetic", "kind_of_order_is_decided_in_this_method": false}, "notes_on_the_results": {"notes": ["In this calculation it is a metal. The moments on Mo (0.20 μB) and Pt2 (0.16 μB) count as induced, and not as spins. Induced moments are by Hirshfeld's partitioning.", "All of one atom's couplings add up to: Ni1 +108, Ni2 +50.4 meV. The model fades them out between 12 and 24 Å, and each sum is of the faded ones, though the chief couplings are given whole.", "Cooling periodic samples in UppASD finds nothing that counts as another order, but minimising the model's energy in our own scripts finds a coplanar state, such as a spiral, 0.10 meV per spin below this order. That gain is 0.3% of that state's energy. In that state the Ni1–Ni1 pairs at 2.66 Å that are parallel in this order have a mean cosine of +0.97, and the Ni1–Ni1 pairs at 12.15 Å that are parallel in this order have a mean cosine of +0.32.", "In a classical Monte Carlo (UppASD) a sample that wasn't shaped for the lower state orders at 202 K, against 347 K in mean field. Since that state isn't the collinear order that was calculated, only the mean-field figure, which is nearly the same for both, is given as a value. In two directions or three the order has next to no stiffness against a slow twist, since its couplings are weak there, or cancel. The Monte Carlo's figure then rests on what little holds the order together, and on the shape of the sample that was simulated, so it isn't given as a value. Whether and where the real crystal orders would also depend on quantum fluctuations and on the anisotropy, which is left out.", "The response is on a k-mesh of 1,125 points, with a smearing of 0.1 eV.", "A metal's distant couplings converge slowly. In our test on 142 metals of up to 16 atoms, by the force theorem, a k-mesh 1.5 times as fine, with the couplings faded out by 36 Å, changed the mean-field temperature by a median 1%. It changed those stiffnesses and magnon speeds that we would give as values by a median 3%, and one in ten by over 14%, and it reversed the order's stability against small turns in 9 of the metals.", "The remaining notes are on the crystal's structure and ground state.", "The magnetic order is undecided, since the lowest states are too close to rank with confidence."]}, "run_times": {"this_property": ["r²SCAN single point (8 atoms, 147 k-points, spin-polarised, light settings): 11 s on 4 vCPUs (Intel Xeon).", "r²SCAN single point with exchange couplings (8 atoms, 1,125 k-points, spin-polarised): 19 min on 8 vCPUs (Intel Xeon).", "UppASD, classical Heisenberg Monte Carlo temperature scan with the model's ground state (4 spins and 4,427 couplings per cell, supercells of some thousands of spins): 7.6 min on 4 vCPUs (AMD EPYC).", "Together these used 3.0 vCPU-hours."]}}